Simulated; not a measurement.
{"formula": "Ca2Ag5Zn12", "space_group": "R-3m", "property": "Bader charges", "method": {"name": "r²SCAN, with Bader's analysis of the density", "program": "our DFT code", "known_error": "In our tests on over 100 crystals, our DFT code's and VASP's mean charges of an element differed by 0.01 e in the median, and by about 0.3 e at most, in perchlorates, where our DFT code's match a calculation with all the electrons."}, "notes": ["Sites are numbered by element in the order of the structure's list, and are given only where an element's atoms differ by 0.05 e or more.", "A Bader charge is not an oxidation state: in a salt it's usually smaller, and in an alloy it also counts how the atoms share the space.", "Our own script averages the atoms' charges, and gives any maximum of the density on a bond between two like atoms of a non-metal or metalloid to those atoms.", "Electrons between the atoms, as in an electride, count as an atom's unless the density has a maximum there."], "structure": {"cell": {"a": 9.185, "c": 13.248}, "sites": [["Ca", "6c", 0, 0, 0.3404], ["Ag", "6c", 0, 0, 0.1025], ["Ag", "9d", 0.5, 0, 0.5], ["Zn", "18f", 0.2999, 0, 0], ["Zn", "18h", 0.1612, 0.8388, 0.4881]], "relaxed_in": "r²SCAN", "starting_structure": "a calculated one from the Alexandria database"}, "values": {"mean_charges_e": {"Ca": 1.4, "Ag": -0.37, "Zn": -0.08}, "charges_of_unlike_sites_e": {"Ag1": -0.22, "Ag2": -0.47, "Zn1": -0.05, "Zn2": -0.11}, "mean_basin_volumes_Å3": {"Ca": 14.3, "Ag": 18.7, "Zn": 16.7}}, "ground_state": {"method": "r²SCAN", "program": "our DFT code", "energy_above_hull_meV_per_atom": 36, "magnetic_order": "none"}, "run_times": {"this_property": ["Our DFT code, r²SCAN single point with Bader charges (19 atoms, 7×7×7 k-mesh): 15 s on 16 vCPUs (AMD EPYC)."]}}